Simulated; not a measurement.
{"formula": "AcNpO4", "space_group": "C2/c", "property": "relaxed structure and formation energy", "method": {"name": "r²SCAN", "program": "dft", "known_error": "On compounds of Pa to Cm in our tests, with or without rVV10, it missed over 50 measured formation enthalpies by 0.07 to 0.08 eV per atom and 147 volumes by 2.2% on average."}, "notes": ["A learned potential took the relaxation's first steps, and DFT finished it. No distortion of lower symmetry was looked for, except any that an order of spins or orbitals brings, so the crystal may be unstable against one.", "The values with spin–orbit coupling rest on a further run, with no atom moved and the spins started along c. All the others leave it out. With Pa to Cm we haven't tested the coupling's effect on the formation energy against measurement, and it can differ much between functionals and between programs.", "The hull is built from a list of measured and predicted phases of these elements, in the same method. Most of those were relaxed by a learned potential and then loosely by DFT, which in a few left the potential's cell as it was.", "In our tests the cohesive energies of Th to Cm missed by up to 1 eV per atom.", "A label such as O1 counts that element's sites, in the structure's order.", "The formation energy is relative to fcc Ac, α-Np and O₂ molecules.", "A partly filled 5f shell has several states in r²SCAN, and a calculation can end in one that is up to 0.1 eV per atom above the lowest, with another gap and another ranking of the magnetic orders.", "The moments on neptunium are the spins alone, without the orbital moment, which opposes the spin and is usually as large or larger. The real moments on neptunium, and their order, may be quite different, or they may vanish.", "Actinium and neptunium have no stable isotopes, so this crystal is radioactive.", "r²SCAN can choose the wrong magnetic order, or give one to a crystal that really has none."], "caution": "Some of these results are doubtful; see the notes after them.", "values": {"formation_energy_eV_per_atom": -3.554, "energy_above_hull_meV_per_atom": 35, "cohesive_energy_eV_per_atom": 6.76, "band_gap_eV": 0.93, "gap_is_direct": false, "least_direct_gap_eV": 0.97, "density_g_per_cm3": 9.3, "volume_Å3_per_atom": 15.71, "magnetic_order": "ferromagnetic", "kind_of_order_is_decided_in_this_method": false, "net_moment_μB_per_formula_unit": 2.0, "formation_energy_with_spin_orbit_eV_per_atom": -3.574, "band_gap_with_spin_orbit_eV": 0.83, "dimensions_of_bonding": 3, "is_polar": false, "nearest_neighbours_Å": {"Np–O": 2.04, "Ac–O": 2.55}, "neighbours": {"Ac": "8 O (4 at 2.55, 2 at 2.57 and 2 at 2.70 Å)", "Np": "6 O (2 at 2.04, 2 at 2.16 and 2 at 2.38 Å) [2 more O at 3.18 Å]", "O1": "1 Np at 2.04 Å and 2 Ac at 2.55 Å", "O2": "2 Np at 2.16 and 2.38 Å and 2 Ac at 2.57 and 2.70 Å"}, "shortest_distances_of_other_pairs_Å": {"Np–Np": 3.69, "Ac–Np": 3.8}, "lowest_mixture_of_other_formulas": [{"formula": "Ac3NpO7", "space_group": "Cmcm", "share_of_atoms": 0.611, "formation_energy_eV_per_atom": -3.654, "structure_is_from": "Alexandria"}, {"formula": "Np2O5", "space_group": "C2/c", "share_of_atoms": 0.389, "formation_energy_eV_per_atom": -3.315, "structure_is_from": "the Materials Project"}], "energy_above_that_mixture_meV_per_atom": -32}, "structure": {"cell": {"a": 7.582, "b": 11.458, "c": 5.629, "beta": 129.55}, "sites": [["Ac", "4e", 0, 0.1305, 0.25], ["Np", "4e", 0, 0.6039, 0.25], ["O", "8f", 0.1673, 0.276, 0.6886], ["O", "8f", 0.2189, 0.4844, 0.2462]], "relaxed_in": "r²SCAN", "before_relaxation": {"source": "a calculated one from the Open Quantum Materials Database", "space_group": "C2/c", "cell": {"a": 7.605, "b": 11.509, "c": 5.613, "beta": 129.75}, "sites": [["Ac", "4e", 0, 0.1319, 0.25], ["Np", "4e", 0, 0.6013, 0.25], ["O", "8f", 0.1655, 0.2789, 0.6805], ["O", "8f", 0.2248, 0.4817, 0.2388]]}}, "notes_on_the_results": {"notes": ["Through its 8 O, Ac shares edges with 4 Ac and 4 Np, and corners with 4 Np. Through its 6 O, Np shares edges with 4 Ac and 2 Np, and corners with 4 Ac.", "The crystal lies 35 meV per atom above another structure of this formula, one from our own calculations in space group C2/c too but with its atoms arranged differently. That structure has a formation energy of −3.589 eV per atom and 15.7 Å³ per atom, and is listed with 12 atoms in its primitive cell. On its own mesh of k-points, that structure's gap is 1.3 eV in r²SCAN (a full calculation may find another magnetic order, and a gap that differs by about 1 eV).", "The magnetic order is undecided, since the lowest states are too close to rank with confidence.", "The gap depends on the order: in r²SCAN and on the same k-points, another state, with opposed spins and no net moment, has a gap that is 0.06 eV wider.", "The band gap is indirect, from a point near k = (0, 0.48, 0) to a point near k = (0.81, 0, −0.55). Both edges of the gap belong to the majority spin. The least direct gap within one spin lies at Γ. r²SCAN puts the filled 5f levels of neptunium too high and the empty ones too low, so the real gap may be much wider than r²SCAN's, as it was by 1.5 to 2 eV in our tests of three dioxides. Here k is in the reciprocal axes of the conventional cell."]}, "run_times": {"relaxation_and_ground_state": ["The learned potential PET-OMat, first guess at the structure, which DFT may not use (12 atoms): 12 s on 4 vCPUs (AMD EPYC).", "r²SCAN single point, 6 runs (12 atoms): from 34 s (5×5×5 k-mesh, light settings) to 6.2 min (5×5×5 k-mesh, spin-polarised, light settings) on 4 vCPUs (Intel Xeon), summing to 15 min.", "r²SCAN single point, 27 runs (spin-polarised): from 31 s (12 atoms, 128 k-points, light settings) to 8.3 min (48 atoms, 64 k-points) on 16 vCPUs, summing to 67 min.", "r²SCAN relaxation (12 atoms, 120 k-points, spin-polarised, 10 steps): 2.4 min on 16 vCPUs (AMD EPYC).", "r²SCAN single point with band energies, 2 runs (12 atoms, 256 k-points, spin-polarised): 60 s (bands at 47 k-points) and 67 s (bands at 203 k-points) on 16 vCPUs (AMD EPYC).", "r²SCAN single point with band energies (12 atoms, 75 k-points, bands at 20 k-points, spin-polarised): 1.8 min on 4 vCPUs (Intel Xeon).", "r²SCAN+SOC single point with band energies (12 atoms, 75 k-points, bands at 20 k-points): 1.7 min on 16 vCPUs (AMD EPYC).", "Together these used 21 vCPU-hours."]}}